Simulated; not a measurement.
{"formula": "LiEuPS4", "space_group": "I4_1/acd", "property": "orbital make-up of the electronic states", "method": {"name": "r²SCAN, with Löwdin's projections of the states", "program": "our DFT code", "known_error": "In our tests on 61 crystals, our DFT code and VASP agreed within 0.05 eV on a centre and 1 point on a share nine times in ten, but another choice of orbitals often changes a share by 10 to 60% of itself, and typically moves a centre by 0.1 eV, or by 0.3 for an early metal's d and 0.7 for a metal's p."}, "notes": ["Our DFT code projects the states on free atoms' orbitals, made orthogonal by Löwdin's method, and our own script averages over energy, so counts and shares are approximate.", "A shell's centre is the mean energy of the middle 80% of its filled states, over all its element's atoms, and its marks are the means around their 10% and 90% points. Its count includes its share of the bonds, so a formally empty shell has one too.", "Energies are from the valence-band top, and states are counted down to −12 eV, or −17 for Eu 5d, P 3p and S 3p. A shell may have gaps between its marks, so its centre is a mean and needn't be a level. Weight in a distant band can pull a mark far out, and the centre too.", "The shares of the highest filled and the lowest empty state are means over any states that are degenerate with them. Those within 0.3 eV can differ, since a flatter band nearby can outweigh that state.", "The rest of the states lies in shells that aren't named, such as most elements' outer s, or in no orbital, as between the atoms. Most metals' empty p shells aren't projected on, so their neighbours' counts and shares take in part of that weight.", "The d shell of Eu is wide enough to take in part of the neighbours' states, so its weight in the filled states can be too high.", "These states are calculated without spin–orbit coupling, which would split Eu 4f.", "The remaining notes are on the crystal's structure and ground state.", "r²SCAN can make the volume of a compound of divalent Eu 5% too small.", "r²SCAN puts europium's filled 4f states too high, so the real gap may be much wider than r²SCAN's.", "r²SCAN can choose the wrong magnetic order, or give one to a crystal that really has none."], "caution": "The crystal's structure or ground state is in some doubt; see the notes after the results.", "structure": {"origin_choice": 2, "cell": {"a": 11.451, "c": 19.928}, "sites": [["Li", "16e", 0.2168, 0, 0.25], ["Eu", "8a", 0, 0.25, 0.375], ["Eu", "8b", 0, 0.25, 0.125], ["P", "16e", 0.4658, 0, 0.25], ["S", "32g", 0.0669, 0.0027, 0.3347], ["S", "32g", 0.101, 0.1162, 0.5025]], "relaxed_in": "r²SCAN", "starting_structure": "a measured one from the Crystallography Open Database"}, "values": {"filled_shells": {"Eu 5d": {"electrons_per_atom": 1.1, "centre_eV": null, "lower_mark_eV": null, "upper_mark_eV": -3.0}, "Eu 4f": {"electrons_per_atom": 7.0, "centre_eV": -0.09, "lower_mark_eV": -0.1, "upper_mark_eV": 0.0}, "P 3p": {"electrons_per_atom": 2.8, "centre_eV": null, "lower_mark_eV": null, "upper_mark_eV": -6.7}, "S 3p": {"electrons_per_atom": 4.6, "centre_eV": -4.4, "lower_mark_eV": -7.4, "upper_mark_eV": -3.0}}, "shares_within_0.3_eV_of_the_valence_band_top_percent": {"Eu 4f": 98, "S 3p": 1}, "shares_within_0.3_eV_of_the_conduction_band_bottom_percent": {"S 3p": 38, "Eu 5d": 19, "Eu 4f": 3, "P 3p": 3, "the rest": 37}, "shares_of_the_highest_filled_state_percent": {"Eu 4f": 96, "S 3p": 3}, "shares_of_the_lowest_empty_state_percent": {"S 3p": 35, "Eu 5d": 22, "Eu 4f": 6, "P 3p": 2, "the rest": 35}, "other_spins_edge_below_the_valence_band_top_eV": 2.67, "other_spins_edge_above_the_conduction_band_bottom_eV": 0.07, "top_and_bottom_have_opposite_spins": false}, "ground_state": {"method": "r²SCAN", "program": "our DFT code", "energy_above_hull_meV_per_atom": 0, "magnetic_order": "ferromagnetic", "kind_of_order_is_decided_in_this_method": false}, "notes_on_the_results": {"notes": ["Part of Eu 5d lies far down, among the s bands, which pull its lower mark down to −14.6 eV, and can pull its centre too, which comes out at −5.73 eV, so neither is given as a value.", "Part of P 3p lies far down, among the s bands, which pull its lower mark down to −14.9 eV, and can pull its centre too, which comes out at −9.75 eV, so neither is given as a value.", "The remaining notes are on the crystal's structure and ground state.", "The magnetic order is undecided, since the lowest states are too close to rank with confidence."]}, "run_times": {"this_property": ["Our DFT code, r²SCAN single point with density of states (56 atoms, 3×3×3 k-mesh, 6×6×6 k-mesh for the density of states, spin-polarised): 5.6 min on 16 vCPUs (AMD EPYC)."]}}